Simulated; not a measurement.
{"formula": "K6OTe2", "space_group": "P-3m1", "property": "Bader charges", "method": {"name": "r²SCAN+rVV10, with Bader's analysis of the density", "program": "our DFT code", "known_error": "In our tests on over 100 crystals, our DFT code's and VASP's mean charges of an element differed by 0.01 e in the median, and by about 0.3 e at most, in perchlorates, where our DFT code's match a calculation with all the electrons."}, "notes": ["A Bader charge is not an oxidation state: in a salt it's usually smaller, and in an alloy it also counts how the atoms share the space.", "Our own script averages the atoms' charges, and gives any maximum of the density on a bond between two like atoms of a non-metal or metalloid to those atoms.", "The values leave out spin–orbit coupling.", "The remaining notes are on the crystal's structure and ground state.", "The gap in r²SCAN+rVV10 is typically 20 to 30% too narrow, by our tests."], "values": {"mean_charges_e": {"K": 0.76, "O": -1.51, "Te": -1.52}, "mean_basin_volumes_Å3": {"K": 23.2, "O": 22.0, "Te": 62.0}}, "structure": {"cell": {"a": 7.495, "c": 5.884}, "sites": [["K", "6i", 0.1707, 0.8293, 0.2237], ["O", "1a", 0, 0, 0], ["Te", "2d", "1/3", "2/3", 0.7318]], "relaxed_in": "r²SCAN+rVV10", "starting_structure": "a calculated one from the Alexandria database"}, "ground_state": {"method": "r²SCAN+rVV10", "program": "our DFT code", "energy_above_hull_meV_per_atom": 0, "magnetic_order": "none"}, "run_times": {"this_property": ["Our DFT code, r²SCAN+rVV10 single point with Bader charges (9 atoms, 175 k-points): 32 s on 4 vCPUs (Intel Xeon)."]}}